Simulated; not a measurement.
{"material": "amorphous Si₆₃Ca₃₇ oxynitride with 36% N", "family": "silicate glasses and oxynitrides", "design": {"base": "Si", "second": "Ca", "second_percent": 37, "third": null, "third_percent": 0, "fourth": null, "fourth_percent": 0, "nitrogen": 36}, "nominal_atomic_percent": {"Ca": 15.54, "N": 20.88, "O": 37.12, "Si": 26.46}, "method": "One cell of this glass, which learned potentials quenched from the melt and DFT then relaxed. One cell's values scatter about the glass's. Springs kept the hot anions from pairing. So fast a quench leaves more disorder than a real glass has, and the composition may really crystallise or unmix. VASP then calculated the cells in r²SCAN+rVV10 at one k-point, without spin. A cell counts as relaxed if no force is over 0.15 eV/Å. A learned potential proposes how the ions follow a strain or a field, and directions in which it slides are pinned. That can leave one cell's modulus a fifth too high. The moduli are Voigt's averages, an upper bound. Neighbours are counted within 1.32 times the cation's usual distance to its three nearest anions, and their means are over the cations. The mean bond length averages each kind of bond's median. The formation energy is from the elements' crystals and molecules, whose runs had their own cutoff and k-meshes, with no correction. The electrons' responses are plain r²SCAN's. The spectrum is of independent electrons on a finer mesh, with the empty bands raised by HSE06's shift. Tauc's line is fitted where α is 30,000 to 200,000 per cm, and no gap is given where it ends well below the cells' lowest transitions. The index is at 633 nm, from ε∞ in a finite field, with that spectrum's dispersion.", "check_against_measurements": {"summary": "Against measurements on dense films and bulk glasses of oxides and oxynitrides, this method's mean error, and its root-mean-square error in a change, were: density 1% low and 5% (45 cases); Young's modulus 18% low and 21% (29 cases); index 1% high and 3% (34 cases); dielectric constant κ 3% low and 37% (76 cases); Tauc gap 13% low and 23% (31 cases, and 1 with no value). Over amorphous materials of all sorts, they were 1% high and 2% for 50 bond lengths, and 1% high and 13% for 53 coordination numbers. No formation energy or thermal conductivity was compared.", "properties": {"density": {"bar": "met", "least_change_taken_as_resolved": "12%"}, "Young's modulus": {"bar": "missed, with an error in a change of 21% (23% among films), against a bar of 11% and 64% for predicting no change", "least_change_taken_as_resolved": "26%"}, "refractive index": {"bar": "missed, with an error in a change of 4.1% among films, against a bar of 3.5% and 19% for predicting no change", "least_change_taken_as_resolved": "7%"}, "dielectric constant κ": {"bar": "missed, with an error in a change of 37% (45% among films), against a bar of 15% and 90% for predicting no change", "least_change_taken_as_resolved": "57%"}, "Tauc gap": {"bar": "missed, with an error in a change of 23%, against a bar of 9% and 39% for predicting no change", "least_change_taken_as_resolved": "26%"}, "mean bond length": {"bar": "missed, with an error in a change of 2.7% among films, against a bar of 2% and 22% for predicting no change", "least_change_taken_as_resolved": "4%"}, "mean coordination number": {"bar": "missed, with an error in a change of 13% (15% among films), against a bar of 10% and 69% for predicting no change", "least_change_taken_as_resolved": "17%"}}}, "atoms_in_the_cell": {"Ca": 15, "N": 20, "O": 37, "Si": 26}, "density_g_per_cm3": 2.788, "youngs_modulus_gpa": 104.625, "mean_coordination": 4.634, "mean_bond_length_angstrom": 2.013, "formation_energy_ev_per_atom": -2.452, "static_dielectric_constant": 9.155, "refractive_index": 1.748, "tauc_gap_ev": 5.029, "bulk_modulus_gpa": 76.577, "shear_modulus_gpa": 41.117, "electronic_dielectric_constant": 2.988, "hse06_gap_between_levels_at_gamma_ev": 4.164, "failures": [], "structure_from_the_learned_potential": {"cubic_cell_side_angstrom": 10.957, "positions_angstrom": {"Ca": [[7.05, 9.766, 8.439], [2.764, 3.553, 0.507], [4.243, 10.104, 5.593], [5.259, 4.244, 3.09], [7.554, 10.433, 1.96], [9.0, 7.522, 0.065], [6.669, 6.925, 5.174], [1.966, 7.559, 6.779], [9.233, 4.894, 2.919], [3.932, 1.897, 7.717], [1.541, 4.335, 4.9], [8.344, 4.292, 7.769], [10.302, 10.633, 9.482], [5.955, 3.954, 9.822], [10.017, 2.07, 5.275]], "N": [[6.294, 1.556, 10.737], [5.368, 10.418, 3.44], [4.198, 0.78, 0.791], [1.696, 10.313, 0.811], [2.026, 2.087, 1.966], [8.298, 3.241, 9.953], [6.39, 9.749, 10.895], [4.178, 8.722, 1.089], [2.927, 5.743, 2.405], [4.541, 5.834, 7.568], [4.73, 10.888, 8.952], [3.321, 8.448, 3.756], [5.64, 1.217, 5.604], [3.08, 4.024, 6.614], [0.534, 8.936, 3.08], [10.538, 6.796, 7.029], [6.238, 1.961, 2.699], [1.662, 9.774, 5.602], [1.523, 6.734, 4.624], [2.555, 10.948, 3.269]], "O": [[6.376, 7.041, 0.696], [8.314, 0.549, 9.206], [8.211, 5.771, 6.043], [3.551, 3.734, 9.301], [10.371, 4.545, 5.342], [8.726, 1.168, 0.794], [6.915, 5.793, 8.848], [5.723, 4.085, 5.478], [5.741, 7.851, 3.127], [10.768, 0.56, 7.039], [5.985, 2.91, 7.765], [4.188, 5.949, 4.794], [1.937, 5.731, 8.547], [6.374, 7.887, 7.171], [10.569, 2.862, 0.543], [9.043, 8.645, 8.822], [10.92, 7.118, 9.616], [8.012, 2.726, 6.086], [1.719, 7.685, 0.727], [0.215, 6.322, 2.301], [9.792, 6.94, 4.358], [1.358, 5.308, 0.121], [2.764, 9.014, 9.716], [0.49, 9.144, 7.962], [2.292, 0.04, 7.922], [9.559, 2.67, 3.001], [10.108, 9.438, 0.57], [3.895, 2.149, 3.931], [5.17, 7.682, 9.53], [7.084, 5.724, 2.986], [4.945, 3.555, 0.961], [1.287, 2.159, 4.7], [9.266, 5.244, 0.624], [8.18, 8.12, 2.182], [3.728, 8.876, 7.33], [10.584, 4.482, 9.374], [10.615, 0.432, 2.248]], "Si": [[2.662, 0.567, 1.568], [1.907, 9.552, 3.979], [0.993, 10.463, 6.945], [2.326, 1.675, 3.597], [7.946, 1.645, 10.321], [5.519, 8.307, 0.038], [1.64, 6.256, 1.454], [6.926, 7.142, 2.237], [9.961, 1.843, 1.704], [5.324, 0.128, 10.519], [9.774, 6.015, 5.778], [3.448, 9.893, 8.527], [10.336, 7.903, 8.213], [0.698, 5.679, 9.605], [3.014, 6.735, 3.809], [0.258, 7.327, 3.649], [4.437, 4.899, 6.095], [5.348, 1.151, 3.893], [4.622, 9.057, 2.79], [0.198, 9.934, 1.673], [3.239, 4.797, 8.135], [9.613, 3.967, 10.671], [6.423, 2.592, 6.226], [5.437, 2.012, 1.219], [5.82, 6.821, 8.263], [2.632, 8.946, 0.358]]}}, "structure_relaxed_by_dft": {"cubic_cell_side_angstrom": 10.948, "positions_angstrom": {"Ca": [[7.039, 9.769, 8.423], [2.772, 3.551, 0.509], [4.256, 10.083, 5.599], [5.252, 4.245, 3.093], [7.559, 10.42, 1.953], [8.971, 7.513, 0.049], [6.666, 6.915, 5.169], [1.962, 7.551, 6.762], [9.23, 4.888, 2.909], [3.943, 1.913, 7.748], [1.537, 4.323, 4.913], [8.312, 4.284, 7.758], [10.274, 10.621, 9.481], [5.967, 3.982, 9.842], [10.009, 2.077, 5.281]], "N": [[6.285, 1.557, 10.718], [5.372, 10.404, 3.45], [4.187, 0.792, 0.781], [1.687, 10.302, 0.821], [2.025, 2.087, 1.98], [8.294, 3.239, 9.94], [6.378, 9.737, 10.89], [4.167, 8.719, 1.096], [2.932, 5.74, 2.387], [4.554, 5.841, 7.545], [4.737, 10.876, 8.931], [3.315, 8.44, 3.763], [5.639, 1.209, 5.609], [3.088, 4.017, 6.62], [0.521, 8.926, 3.084], [10.545, 6.807, 7.01], [6.243, 1.951, 2.694], [1.656, 9.746, 5.609], [1.516, 6.715, 4.61], [2.558, 10.936, 3.278]], "O": [[6.351, 7.022, 0.695], [8.298, 0.544, 9.191], [8.197, 5.773, 6.058], [3.576, 3.761, 9.309], [10.357, 4.542, 5.342], [8.719, 1.169, 0.784], [6.923, 5.817, 8.847], [5.729, 4.065, 5.47], [5.725, 7.83, 3.127], [10.757, 0.565, 7.033], [5.995, 2.927, 7.767], [4.187, 5.916, 4.765], [1.945, 5.742, 8.541], [6.364, 7.904, 7.153], [10.571, 2.858, 0.534], [9.029, 8.646, 8.812], [10.9, 7.112, 9.606], [8.011, 2.716, 6.081], [1.706, 7.678, 0.718], [0.213, 6.305, 2.296], [9.768, 6.927, 4.348], [1.36, 5.298, 0.113], [2.763, 9.016, 9.709], [0.493, 9.148, 7.973], [2.305, 0.047, 7.903], [9.561, 2.673, 2.999], [10.083, 9.422, 0.569], [3.902, 2.147, 3.927], [5.149, 7.677, 9.519], [7.081, 5.709, 2.988], [4.948, 3.561, 0.973], [1.296, 2.15, 4.717], [9.271, 5.248, 0.613], [8.165, 8.11, 2.17], [3.718, 8.854, 7.322], [10.582, 4.473, 9.348], [10.596, 0.424, 2.248]], "Si": [[2.656, 0.565, 1.572], [1.898, 9.544, 3.985], [0.994, 10.454, 6.946], [2.33, 1.671, 3.603], [7.935, 1.646, 10.303], [5.502, 8.299, 0.039], [1.636, 6.248, 1.443], [6.911, 7.126, 2.234], [9.956, 1.839, 1.699], [5.318, 0.127, 10.506], [9.76, 6.015, 5.78], [3.451, 9.881, 8.516], [10.327, 7.904, 8.204], [0.698, 5.677, 9.592], [3.01, 6.724, 3.796], [0.248, 7.314, 3.643], [4.44, 4.886, 6.085], [5.354, 1.147, 3.894], [4.616, 9.049, 2.797], [0.188, 9.915, 1.671], [3.251, 4.811, 8.129], [9.612, 3.964, 10.653], [6.42, 2.586, 6.224], [5.441, 2.009, 1.215], [5.817, 6.834, 8.249], [2.625, 8.942, 0.36]]}}, "run_times": ["melt and quench on the learned potential PET-MAD-S 1.6 (with VASP's single points, to correct its pressure), 6 runs (95 to 102 atoms): 3,081 to 8,652 s each on 4 vCPUs (AMD EPYC, Intel Xeon).", "r²SCAN+rVV10 relaxation in VASP, 6 runs (95 to 102 atoms): 320 to 421 s each on 16 vCPUs (AMD EPYC, Intel Xeon).", "r²SCAN response to a field in VASP, 4 runs (95 to 102 atoms): 1,137 to 1,888 s each on 16 vCPUs (AMD EPYC, Intel Xeon).", "r²SCAN response to a field in VASP (again, by damped steps, as the Born charges had missed their sum rule) (98 atoms): 3,198 s on 16 vCPUs (AMD EPYC).", "r²SCAN+rVV10 force constants in VASP, 4 runs (95 to 102 atoms): 438 to 799 s each on 16 vCPUs (AMD EPYC, Intel Xeon).", "r²SCAN+rVV10 elastic constants in VASP, 5 runs (95 to 102 atoms): 666 to 1,444 s each on 16 vCPUs (AMD EPYC, Intel Xeon).", "HSE06 levels in VASP, 4 runs (95 to 102 atoms): 167 to 215 s each on 16 vCPUs (AMD EPYC).", "r²SCAN optical spectrum in VASP, 4 runs (95 to 102 atoms): 644 to 986 s each on 16 vCPUs (AMD EPYC).", "r²SCAN+rVV10 elastic constants in VASP, with no result: 803 s on 16 vCPUs (AMD EPYC)."]}